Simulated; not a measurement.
{"formula": "Ba6P3Cl2", "space_group": "C2/m", "property": "magnetic ground state among collinear orders", "method": {"name": "r²SCAN+rVV10", "program": "dft", "known_error": "On insulators without a U in our tests, it told rightly whether a magnet has a net moment or is an antiferromagnet in 124 of 135, missed measured ordered moments by 0.4 μB on average, and gave an order to 9 of 22 that really have none. Its competing phases and elements may have used any of our builds. Put on one zero, their energies agreed within 0.13 meV per atom in nine of ten, but about one magnetic run in fifty ended in another state."}, "notes": ["The moments are spins alone, and a site's is that within a sphere whose radius is about 0.4 of its atom's shortest bond.", "A label such as Ba1 counts that element's sites, in the structure's order."], "caution": "Some of these results are doubtful; see the notes after them.", "structure": {"cell": {"a": 8.066, "b": 13.969, "c": 7.911, "beta": 109.89}, "sites": [["Ba", "4i", 0.2557, 0, 0.7745], ["Ba", "8j", 0.2412, 0.1678, 0.2268], ["P", "2a", 0, 0, 0], ["P", "4g", 0, 0.3332, 0], ["Cl", "4h", 0, 0.1665, 0.5]], "relaxed_in": "r²SCAN+rVV10", "starting_structure": "a calculated one from the Alexandria database"}, "values": {"magnetic_order": "antiferromagnetic", "kind_of_order_is_decided_in_this_method": true, "net_moment_μB_per_formula_unit": 0.0, "site_moments_μB": {"Ba1": [0.01, -0.01], "Ba2": [0.02, -0.02], "Cl": [0.01, -0.01]}, "list_of_orders": [{"order": "spins opposed in half of the Ba2–P2 pairs at 3.16 Å, 3/4 of the Ba2–Ba2 pairs at 4.30 Å, none of the Ba1–Ba2 pairs at 4.31 Å, all of the Ba2–Ba2 pairs at 6.73 Å and half of the Ba1–Ba2 pairs at 6.73 Å", "energy_meV_per_magnetic_atom": -1.4}, {"order": "spins opposed in half of the Ba2–Ba2 pairs at 4.30 Å, all of the Ba1–Ba2 pairs at 4.31 Å, none of the Ba2–Ba2 pairs at 6.73 Å and all of the Ba1–Ba2 pairs at 6.73 Å", "energy_meV_per_magnetic_atom": -1.2}, {"order": "the ground state's order (spins opposed in all of the Ba2–Ba2 pairs at 4.30 Å, all of the Ba1–Ba2 pairs at 4.31 Å, none of the Ba2–Ba2 pairs at 6.73 Å and none of the Ba1–Ba2 pairs at 6.73 Å)", "energy_meV_per_magnetic_atom": -1.2}, {"order": "parallel spins", "energy_meV_per_magnetic_atom": 0}]}, "ground_state": {"method": "r²SCAN+rVV10", "program": "dft", "energy_above_hull_meV_per_atom": 16}, "notes_on_the_results": {"notes": ["By their coarse meshes of k-points, the list's energies can be several meV off.", "Spins are opposed in all of the Ba2–Ba2 pairs at 4.30 Å and in all of the Ba1–Ba2 pairs at 4.31 Å. Each spin is spread over several atoms or lies between them. The spin density's absolute value adds up to 0.94 μB per formula unit, and the moments within atomic spheres, without their signs, to 0.10. The state that counts as parallel spins has a net moment of 1.00 μB per formula unit.", "This is the lowest state found from 20 collinear starts. The list's distances and energies, per Ba, are from rougher runs with fewer k-points, on the structure relaxed from parallel spins. With the full k-points, and relaxed only where that promised a gain, this state lies 0.6 meV per Ba below parallel spins. Relaxing this order promised next to no gain, so its structure is the one to which the parallel start relaxed. Most of the moment lies outside the spheres of the atoms that count as magnetic, so these energies aren't couplings between those atoms' spins. The list leaves out the starts that lost their opposed spins, or that were compared only on other k-points, and some higher states. With the full k-points, the start that is lowest in the list ends 0.1 meV per Ba above this order, before either is relaxed. On the structure relaxed from parallel spins, this order lies 0.6 meV per Ba below them with the full k-points, and 0.6 below them with a finer mesh.", "Another opposed order of its spins, which wasn't relaxed, may lie as low, and would have somewhat different moments and bands."]}}